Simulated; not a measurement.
{"title": "Selective deposition: Hf(NMe₂)₄ [tetrakis(dimethylamido)hafnium] on a layer of the inhibitor aniline on bare W(110)", "layer": {"each_molecule_binds_by": "aniline → C₆H₆N* + ½ H₂", "molecules_in_the_full_cell": 4, "molecules_per_nm2": 2.7, "note": "The layer is taken as given here, whether or not it would form and last at a process's temperature."}, "notation": "A star marks what is bound to the surface, and an inhibitor's group is written as its formula in square brackets.", "series": [{"series": "Selective deposition: Hf(NMe₂)₄ [tetrakis(dimethylamido)hafnium] on a layer of aniline on each surface", "what_changes": "the surface"}, {"series": "Selective deposition: each precursor on a layer of aniline on bare W(110)", "what_changes": "the precursor"}, {"series": "Selective deposition: Hf(NMe₂)₄ [tetrakis(dimethylamido)hafnium] on a layer of each inhibitor on bare W(110)", "what_changes": "the inhibitor"}], "method": {"slab": "The slab was cut from the bulk crystal, with 4 atomic layers. The lowest 2 are held at the bulk's places. Its pattern was then repeated in a wider cell. Learned potentials proposed the layer's packing. For this record DFT relaxed all but the 42 held atoms of the slab's 136 (W₈₄C₂₄H₂₄N₄), in a periodic cell of 12.94 by 12.94 Å at 118° (1.48 nm²) that is 30 Å high. Those atoms and that height are the full layer's.", "dft": "Plane-wave PAW DFT, with a cutoff of 510 eV (around which the plane waves fade out), a 2×2 mesh of k-points shifted from Γ by 0.5 and 0.5 of a step, Gaussian smearing of 0.2 eV and a dipole correction. Each gas is one molecule in a box, at the same cutoff. Structures were converged on r²SCAN+rVV10's own forces, to 0.05 eV/Å, or at worst 0.1, unless a doubt says otherwise, by our optimiser, in which a learned potential only chooses the next point. Each energy is then a single point with a search for lower electronic states, magnetic ones included. The values in optB88-vdW and rev-vdW-DF2 are such single points on r²SCAN+rVV10's structures, and not those methods' own minima or saddles.", "search": "The structures were proposed by the potential PET-MAD (PET-MAD-S 1.6, learned from r²SCAN without spin), with D3(BJ) added. For binding, the whole precursor was dropped on the layer from up to 32 starts, and the lowest were briefly annealed with the layer. A reaction's own start counts as bound too, unless the potential's way in to it has a hump that would hinder it. A lower start behind such a hump is noted, or listed as a reaction if it binds by over 1.8 eV. Each search's energies count from the lowest, in DFT, of a few forms of the layer alone, among them any lower one that it had itself made. These reactions were searched, unless a note says otherwise: the sort that is fastest on the clean face and up to two others, at the roomiest places that the layer leaves, and the likeliest of a few sorts of attack on the inhibitor. For each, the precursor was lowered into the layer from up to 32 starts, held with its bonds half made, and annealed. The lowest structures were climbed to saddles, or scanned along those bonds. Where the top was low, the precursor was also drawn back out by stages, to look for a higher point on its way in. DFT then converged the best path's top and its products, but didn't follow the path between them. A saddle has a negative curvature in DFT along the reacting bonds, and may have soft unstable motions besides. Where none was reached, the top is a structure that springs held, without the springs' energy, which can lie above or below the true saddle. Where the way in has a top too, the values are for the one whose free energy at 500 K is estimated to be higher, and each rate takes whichever is higher by its own method and temperature. A second learned potential also annealed some of the best structures, and its structure is used where DFT found that clearly lower. A lower pose or path, or another reaction altogether, may exist.", "states": "All of these are r²SCAN+rVV10's, unless a key names another method. An atom's number is its place in the cell, and a bonded neighbour is any atom within about 1.3 times the sum of the covalent radii, which at a saddle can be a mere contact. Energies count from the surface before the step, with any arriving gas far away. The dipole is the whole cell's, and is positive where its positive end is on top. The room above a site is the mean distance to the inhibitors' nearest heavy atom from points 1.5, 3 and 4.5 Å above it, each counted up to 6 Å. Positions are those of the precursor and the atoms that hold it, with the vacuum along +z.", "rates": "Rates are by transition-state theory, from each named method's energies on r²SCAN+rVV10's structures, with a value for each temperature. The spread is the range of the methods' logarithms. rev-vdW-DF2 and optB88-vdW are close kin, so their agreement shows little. Gases are ideal, with their translation, rigid rotation, symmetry number and spin. Estimated vibrations come from a rule of ours, which turns a gas's rigid motions into soft vibrations and is fitted to calculated ones, so their prefactors are only typical ones. On 919 calculated states, most of them outside that fit, it misses the free energy's thermal part by 12% on average (about 13-fold in a rate at 280 °C), and by far more with bulky ligands, so it's shifted to match a like calculated state where there is one. For a bulky precursor that is bonded or reacting on an insulator's layer, that shift instead comes from fits of ours to how tightly its structure is held, made on about 4,000 calculated states. With each face left out in turn, they miss those states' thermal part by 5% on average (about threefold in a rate at 250 °C). They're less sure in the most crowded states, and at a top that is no saddle. On a conductor's layer the same fits are used, and are less sure, since they were made on insulators. They're corrected there by half of their mean miss on the clean face, for that precursor or else for others. Every site is taken to cover 0.2 nm², to match the calculated one, to ignore its neighbours and to trap each molecule that strikes it while it's empty. Desorption follows from that by detailed balance. “At once” marks a constant over kT/h, about 10¹³ s⁻¹, where this theory fails and no spread is given. A reaction's rate is how fast an unreacted site is converted for good, if that were its only reaction. A product can fall back until its by-product leaves, or until a further step uses it up, which is assumed to take a second. Only the time that a site spends unreacted is counted, so a rate can exceed that step's. An H atom that splits off an arriving molecule on a metal is assumed not to return. The rate includes the wait for a molecule, so it can't exceed the collisions, and methods that all reach that limit may still differ on the barrier. Tunnelling, other conformers and a weakly bound molecule's free gliding are left out, so the spread isn't the whole error. These are single steps on an ideal face, and not rates of growth."}, "known_errors": ["This method's transition states missed our check against measurements: r²SCAN+rVV10 put 18 of 19, mostly of small molecules on silicon and metals, lower against the gas than experiments do, and was off by 0.38 eV on average (76% of their mean size, or 3.7 decades in a rate at 250 °C), and rev-vdW-DF2 by 0.30 eV (59%). A second check judged r²SCAN+rVV10's mean errors by pass marks that we fixed beforehand. Its measurements are mostly of small molecules, and its desorptions mostly of weakly bound ones, near 200 K. The 55 free-energy barriers to desorption from metals were 22% off, mostly too high, which passes, but is no better than guessing one value for all (rev-vdW-DF2 was 30% off, mostly too low, and misses). Without Au and Ag r²SCAN+rVV10's error is 32%, which would miss. The 31 on bare oxides and graphite were 18% off, which passes (rev-vdW-DF2 was 29% off, and misses). The 20 prefactors of desorption were 1.5 decades off, mostly too high, which only just passes, but is no better than guessing one value for all. The 16 free-energy barriers to a first reaction on metals were 26% off, mostly too low, which misses (rev-vdW-DF2 was 26% off, mostly too low, and misses). The 14 free-energy barriers to a layer's decomposition on metals were 51% off, mostly too high, which misses, and is no better than guessing one value for all (rev-vdW-DF2 was 50% off, and misses). The worst was four times too high, in a perfect layer that left its fragments no free site, and 3 more layers gave no value. The 10 chances that a precursor reacts at a collision were 4.2 decades off, too high in 8, which misses, and is no better than guessing one value for all (rev-vdW-DF2 was 4.0 decades off, too high in 8, and misses). About half of those references are our estimates from the dose that saturates a face, whereas the calculation is for its best site. The 12 chances that H₂ or CH₄ reacts at a collision with a metal were 1.6 decades off, too high in 12, which passes (rev-vdW-DF2 was 1.0 decades off, too high in 10, and passes). The 43 full layers' densities were 27% off, which misses. On metals the outcome was right for 42 of 43 molecules that react on heating, and 18 of 27 that leave whole, which misses. Another 5 of its slowest cases hadn't ended. No rate was checked for a precursor of Mo, Ru or Hf, on a native oxide, or for any precursor on a layer.", "The layer is one packing in a small periodic cell, on an ideal slab, and a missing molecule repeats in every cell. A real layer has a range of gaps, and boundaries and dirt, and can spread aside to make room. A co-reactant can also change it, as by hydrolysing a silane's remaining ligands. So these numbers don't say whether a real film grows. No barrier in a layer has been checked against a measurement.", "Forty cases on layers were searched again, from another seed and with twice the effort. In r²SCAN+rVV10, 76 bound states moved by 0.06 eV on average (5% of the binding), and three were lower by 0.2 to 0.9 eV. 126 reactions' tops moved by 0.15 eV (13% of their mean distance from the gas's level): 12 were lower by 0.2 to 1.3 eV, and 14 higher by 0.2 to 1.0. So the fastest rate at 250 °C moved over a hundredfold on 17 of 75 faces. Both searches share their potentials and their rules for sites, and can miss the same path.", "Outside the rates, energies are electronic ones, extrapolated to no smearing, with no zero-point, thermal or entropy terms and no spin–orbit coupling. They hold for this slab and coverage, and the slab's size wasn't varied for this case.", "These are calculated steps on ideal slabs, and no forecast of whether or where a film grows, even where the methods agree. A rule that we built on such steps called 22 of 50 published cases of selective deposition rightly (44%), where always saying “no selectivity” gets 25."], "on_the_full_layer": {"the_layer_alone": {"room_above_the_roomiest_site_Å": 2.6, "work_function_eV": 3.13, "dipole_e_Å": 1.58}, "binding": {"value": {"quantity": "adsorption energy of the whole precursor, which is negative where it binds", "eV": {"r²SCAN+rVV10": -0.97, "optB88-vdW": -1.12, "rev-vdW-DF2": -0.82}, "agreement": "The slab's 3 methods with dispersion agree on the sign, and span 0.30 eV, or 31% of r²SCAN+rVV10's value."}, "held_by": "no bond or hydrogen bond, going by distances", "shortest_distances_Å": {"its H to an inhibitor's H": 2.1}, "height_of_its_Hf_above_the_undisturbed_layer's_highest_heavy_atom_Å": 1.7, "bader_charge_of_the_bound_molecule_e": -0.01}, "reactions": [{"sort": "scission of one of its C–H bonds", "equation": "Hf(NMe₂)₄ → C₈H₂₃HfN₄* + H*, by C–H scission", "outcome": "DFT converged a saddle.", "doubts": ["Some of these results are doubtful; see the notes after them."], "values": [{"quantity": "energy of the saddle, from the layer and the gas apart", "eV": {"r²SCAN+rVV10": 0.03, "optB88-vdW": 0.13, "rev-vdW-DF2": 0.33}, "agreement": "The slab's 3 methods with dispersion agree on the sign, and span 0.30 eV."}, {"quantity": "barrier, from the bound precursor to the saddle", "eV": {"r²SCAN+rVV10": 1.0, "optB88-vdW": 1.25, "rev-vdW-DF2": 1.15}, "agreement": "The slab's 3 methods with dispersion span 0.25 eV, or 25% of r²SCAN+rVV10's value."}, {"quantity": "that top less the same reaction's on the clean face, each from its own reactants apart, in its own cell and at its own best site, which needn't be the same one", "eV": {"r²SCAN+rVV10": 3.65, "optB88-vdW": 3.06, "rev-vdW-DF2": 3.37}, "agreement": "The slab's 3 methods with dispersion agree on the sign, and span 0.59 eV, or 16% of r²SCAN+rVV10's value."}, {"quantity": "reaction energy with all the products on the surface, from the layer and the gas apart", "eV": {"r²SCAN+rVV10": -0.86, "optB88-vdW": -0.64, "rev-vdW-DF2": -0.47}, "agreement": "The slab's 3 methods with dispersion agree on the sign, and span 0.39 eV, or 45% of r²SCAN+rVV10's value."}], "states": [{"state": "the reaction's top", "energy_eV": 0.03, "lengths_Å": {"C167–H173": 1.63, "H173–W66": 2.67, "C167–W66": 3.74}, "height_of_its_Hf_above_the_undisturbed_layer's_highest_heavy_atom_Å": 0.3, "bonded_neighbours_Å": {"W66": "C114 2.56, 10 W at 2.63 to 3.14", "C167": "H172 1.09, H171 1.09, N166 1.39", "H173": "W78 1.83"}, "bader_charges_e": {"W66": 0.19, "C167": 0.32, "H173": -0.26}, "work_function_eV": 2.88, "dipole_e_Å": 1.78}, {"state": "the products on the surface", "energy_eV": -0.86, "lengths_Å": {"C167–H173": 2.78, "H173–W66": 1.95, "C167–W66": 2.41}, "height_of_its_Hf_above_the_undisturbed_layer's_highest_heavy_atom_Å": 0.2, "bonded_neighbours_Å": {"W66": "H173 1.95, C167 2.41, 10 W at 2.67 to 3.26", "C167": "H171 1.09, H172 1.17, N166 1.44, W66 2.41, W78 2.42", "H173": "W82 1.92, W66 1.95, W65 1.96"}, "bader_charges_e": {"W66": 0.44, "C167": 0.0, "H173": -0.47}, "work_function_eV": 2.94, "dipole_e_Å": 1.73}], "positions_Å": {"the reaction's top": "W66 -0.59 8.23 12.60; W78 -3.10 7.13 12.73; Hf137 -1.21 8.61 17.74; C138 1.51 10.02 17.92; N139 0.77 8.79 18.15; C140 1.58 7.80 18.83; H141 0.96 10.70 17.27; H142 2.47 9.82 17.41; H143 1.74 10.54 18.86; H144 1.98 8.19 19.78; H145 0.99 6.91 19.05; H146 2.45 7.50 18.22; C147 -3.72 10.22 18.05; N148 -2.28 10.34 17.90; C149 -1.83 11.68 18.20; H150 -4.05 10.49 19.06; H151 -4.05 9.18 17.86; H152 -4.25 10.86 17.33; H153 -0.75 11.77 18.08; H154 -2.31 12.42 17.54; H155 -2.08 11.96 19.23; C156 -1.72 7.98 20.60; N157 -1.86 7.45 19.26; C158 -2.51 6.16 19.24; H159 -1.22 8.95 20.59; H160 -2.70 8.11 21.09; H161 -1.12 7.31 21.24; H162 -1.96 5.41 19.83; H163 -2.60 5.79 18.22; H164 -3.53 6.21 19.67; C165 -0.85 6.22 15.93; N166 -1.72 7.35 16.14; C167 -2.90 7.35 15.41; H168 -1.39 5.27 15.96; H169 -0.05 6.20 16.69; H170 -0.35 6.29 14.92; H171 -3.63 8.06 15.79; H172 -3.33 6.36 15.26; H173 -2.81 8.31 14.09"}, "notes_on_the_results": {"doubts": ["Its saddle wasn't followed down to the reactants and the products.", "The search moved inhibitors by up to 1.9 Å across the face, and the energies include that. No barrier to those moves was calculated, so the layer may block more than this shows."]}}, {"sort": "scission of its Hf–NMe₂ bond", "equation": "Hf(NMe₂)₄ → Hf(NMe₂)₃* + NMe₂*", "outcome": "DFT converged a saddle, which in the learned potential leads from the whole precursor to the products.", "doubts": ["Some of these results are doubtful; see the notes after them."], "values": [{"quantity": "energy of the saddle, from the layer and the gas apart", "eV": {"r²SCAN+rVV10": 0.53, "optB88-vdW": 0.81, "rev-vdW-DF2": 1.0}, "agreement": "The slab's 3 methods with dispersion agree on the sign, and span 0.47 eV, or 89% of r²SCAN+rVV10's value."}, {"quantity": "barrier, from the bound precursor to the saddle", "eV": {"r²SCAN+rVV10": 1.51, "optB88-vdW": 1.92, "rev-vdW-DF2": 1.82}, "agreement": "The slab's 3 methods with dispersion span 0.41 eV, or 27% of r²SCAN+rVV10's value."}, {"quantity": "that top less the same reaction's on the clean face, each from its own reactants apart, in its own cell and at its own best site, which needn't be the same one", "eV": {"r²SCAN+rVV10": 4.12, "optB88-vdW": 3.77, "rev-vdW-DF2": 4.0}, "agreement": "The slab's 3 methods with dispersion agree on the sign, and span 0.35 eV, or 8% of r²SCAN+rVV10's value."}, {"quantity": "reaction energy with all the products on the surface, from the layer and the gas apart", "eV": {"r²SCAN+rVV10": -0.54, "optB88-vdW": -0.32, "rev-vdW-DF2": -0.11}, "agreement": "The slab's 3 methods with dispersion agree on the sign, and span 0.43 eV, or 80% of r²SCAN+rVV10's value."}], "states": [{"state": "the reaction's top", "energy_eV": 0.53, "lengths_Å": {"Hf137–N139": 3.06, "N139–W73": 2.4}, "height_of_its_Hf_above_the_undisturbed_layer's_highest_heavy_atom_Å": -0.4, "bonded_neighbours_Å": {"W73": "N139 2.40, 10 W at 2.68 to 3.27", "Hf137": "N166 2.03, N148 2.06, N157 2.06, N111 2.22, C112 2.72, C147 2.82, C117 2.84", "N139": "C140 1.45, C138 1.47, W73 2.40"}, "bader_charges_e": {"W73": 0.35, "Hf137": 2.43, "N139": -1.13}, "work_function_eV": 2.9, "dipole_e_Å": 1.76}, {"state": "the products on the surface", "energy_eV": -0.54, "lengths_Å": {"Hf137–N139": 4.7, "N139–W73": 2.38}, "height_of_its_Hf_above_the_undisturbed_layer's_highest_heavy_atom_Å": -0.3, "bonded_neighbours_Å": {"W73": "N139 2.38, 10 W at 2.64 to 3.22", "Hf137": "N148 2.01, N166 2.03, N157 2.04, N111 2.18, C112 2.81, C147 2.85", "N139": "C140 1.45, C138 1.47, W77 2.16, W73 2.38"}, "bader_charges_e": {"W73": 0.31, "Hf137": 2.4, "N139": -1.19}, "work_function_eV": 2.65, "dipole_e_Å": 1.97}], "notes_on_the_results": {"doubts": ["The search moved inhibitors by up to 2.3 Å across the face, and the energies include that. No barrier to those moves was calculated, so the layer may block more than this shows."]}}, {"sort": "an attack at the inhibitor's own N–H", "equation": "[C₆H₅N]H* + Hf(NMe₂)₄ → [C₆H₅N]Hf(NMe₂)₃* + HNMe₂", "outcome": "DFT converged a saddle, which in the learned potential leads from the whole precursor to the products. On the way in between the inhibitors, the potential found no hump that lay above both its own top of the reaction and a level 1.1 eV under the gas.", "values": [{"quantity": "energy of the saddle, from the layer and the gas apart", "eV": {"r²SCAN+rVV10": -0.02, "optB88-vdW": -0.01, "rev-vdW-DF2": 0.31}, "agreement": "The slab's 3 methods with dispersion lie on both sides of zero, and span 0.33 eV."}, {"quantity": "barrier, from the bound precursor to the saddle", "eV": {"r²SCAN+rVV10": 0.95, "optB88-vdW": 1.11, "rev-vdW-DF2": 1.13}, "agreement": "The slab's 3 methods with dispersion span 0.18 eV, or 19% of r²SCAN+rVV10's value."}, {"quantity": "reaction energy with all the products on the surface, from the layer and the gas apart", "eV": {"r²SCAN+rVV10": -1.01, "optB88-vdW": -0.99, "rev-vdW-DF2": -0.65}, "agreement": "The slab's 3 methods with dispersion agree on the sign, and span 0.36 eV, or 36% of r²SCAN+rVV10's value."}, {"quantity": "reaction energy with its last product in the gas, from the layer and the gas apart", "eV": {"r²SCAN+rVV10": -0.62, "optB88-vdW": -0.63, "rev-vdW-DF2": -0.39}, "agreement": "The slab's 3 methods with dispersion agree on the sign, and span 0.24 eV, or 39% of r²SCAN+rVV10's value."}], "states": [{"state": "the reaction's top", "energy_eV": -0.02, "lengths_Å": {"H118–N139": 1.4, "Hf137–N111": 2.36, "N111–H118": 1.25, "Hf137–N139": 2.35}, "height_of_its_Hf_above_the_undisturbed_layer's_highest_heavy_atom_Å": -0.3, "bonded_neighbours_Å": {"N111": "H118 1.25, C112 1.43, W68 2.14, Hf137 2.36", "H118": "N111 1.25, Hf137 2.30", "Hf137": "N166 2.03, N157 2.04, N148 2.10, N139 2.35, N111 2.36, H118 2.30", "N139": "C140 1.45, C138 1.45, Hf137 2.35"}, "bader_charges_e": {"N111": -1.34, "H118": 0.45, "Hf137": 2.46, "N139": -1.21}, "work_function_eV": 3.33, "dipole_e_Å": 1.41}, {"state": "the products on the surface", "energy_eV": -1.01, "lengths_Å": {"H118–N139": 1.02, "Hf137–N111": 2.15, "N111–H118": 3.57, "Hf137–N139": 2.74}, "height_of_its_Hf_above_the_undisturbed_layer's_highest_heavy_atom_Å": -0.4, "bonded_neighbours_Å": {"N111": "C112 1.43, W68 2.04, Hf137 2.15", "H118": "N139 1.02", "Hf137": "N157 2.05, N166 2.06, N148 2.07, N111 2.15, N139 2.74, C112 2.85", "N139": "H118 1.02, C140 1.47, C138 1.47, Hf137 2.74"}, "bader_charges_e": {"N111": -1.34, "H118": 0.35, "Hf137": 2.42, "N139": -1.07}, "work_function_eV": 3.02, "dipole_e_Å": 1.66}, {"state": "the surface without what leaves", "energy_eV": -0.62, "lengths_Å": {"Hf137–N111": 2.11}, "height_of_its_Hf_above_the_undisturbed_layer's_highest_heavy_atom_Å": -0.5, "bonded_neighbours_Å": {"N111": "C112 1.44, W68 2.03, Hf137 2.11", "Hf137": "N157 2.02, N166 2.03, N148 2.05, N111 2.11, C112 2.82"}, "bader_charges_e": {"N111": -1.35, "Hf137": 2.41}, "work_function_eV": 3.05, "dipole_e_Å": 1.64}]}], "rates": {"celsius": [150, 250, 350], "gas_pressure_Pa": 10, "log10_collisions_with_a_site_per_second": [4.1, 4.1, 4.0], "the_whole_molecule": {"vibrations": "estimated", "entropy_of_adsorption_J_per_mol_K_at_250_C_and_1_bar": -215, "desorption": {"log10_prefactor_per_second_at_250_C": 19.1, "arrhenius_activation_energy_eV_at_250_C": {"r²SCAN+rVV10": 0.86, "rev-vdW-DF2": 0.71, "optB88-vdW": 1.0}, "log10_rate_constant_per_second": {"r²SCAN+rVV10": [8.8, 10.8, 12.1], "rev-vdW-DF2": [10.6, 12.3, "at once"], "optB88-vdW": [7.1, 9.4, 11.0], "spread": [3.5, 2.9, null]}}, "log10_share_of_sites_taken_if_it_did_not_react": {"r²SCAN+rVV10": [-4.7, -6.7, -8.1], "rev-vdW-DF2": [-6.5, -8.2, -9.3], "optB88-vdW": [-3.0, -5.3, -6.9], "spread": [3.5, 2.9, 2.4]}}, "reactions": [{"equation": "Hf(NMe₂)₄ → C₈H₂₃HfN₄* + H*, by C–H scission", "note": "By r²SCAN+rVV10 at 150 °C its H could return within a second, so its rate holds only if that H is carried off.", "vibrations": "estimated", "over_its_transition_state_from_the_bound_molecule": {"log10_prefactor_per_second_at_250_C": 11.6, "arrhenius_activation_energy_eV_at_250_C": {"r²SCAN+rVV10": 0.81, "rev-vdW-DF2": 0.96, "optB88-vdW": 1.06}, "log10_rate_constant_per_second": {"r²SCAN+rVV10": [1.9, 3.8, 5.0], "rev-vdW-DF2": [0.1, 2.3, 3.8], "optB88-vdW": [-1.0, 1.4, 3.0], "spread": [2.9, 2.4, 2.0]}}, "log10_reverse_rate_constant_per_second": {"r²SCAN+rVV10": [3.1, 5.2, 6.7], "rev-vdW-DF2": [4.2, 6.1, 7.4], "optB88-vdW": [4.5, 6.3, 7.6], "spread": [1.4, 1.1, 0.9]}, "log10_chance_that_a_colliding_molecule_reacts_before_it_leaves": {"r²SCAN+rVV10": [-6.9, -7.0, -7.1], "rev-vdW-DF2": [-10.5, -10.0, -9.5], "optB88-vdW": [-8.1, -8.1, -7.9], "spread": [3.6, 3.0, 2.4]}, "log10_rate_per_site_per_second_if_it_were_the_only_reaction": {"r²SCAN+rVV10": [-2.8, -3.0, -3.0], "rev-vdW-DF2": [-6.4, -5.9, -5.5], "optB88-vdW": [-4.0, -4.0, -3.9], "spread": [3.6, 2.9, 2.5]}}, {"equation": "Hf(NMe₂)₄ → Hf(NMe₂)₃* + NMe₂*", "note": "By r²SCAN+rVV10 at 250 °C its product mostly falls back, so its rate rests on the assumed further step, and would be higher if that is quicker.", "vibrations": "estimated", "over_its_transition_state_from_the_bound_molecule": {"log10_prefactor_per_second_at_250_C": 8.5, "log10_rate_constant_per_second": {"r²SCAN+rVV10": [-8.3, -5.1, -2.9], "rev-vdW-DF2": [-12.1, -8.1, -5.5], "optB88-vdW": [-13.3, -9.1, -6.3], "spread": [5.0, 4.0, 3.4]}}, "log10_rate_per_site_per_second_if_it_were_the_only_reaction": {"r²SCAN+rVV10": [-13.1, -13.4, -14.3], "rev-vdW-DF2": [-18.6, -17.5, -17.7], "optB88-vdW": [-16.3, -15.5, -16.1], "spread": [5.5, 4.1, 3.4]}}, {"equation": "[C₆H₅N]H* + Hf(NMe₂)₄ → [C₆H₅N]Hf(NMe₂)₃* + HNMe₂, where the inhibitor's group is in square brackets", "vibrations": "estimated", "over_its_transition_state_from_the_bound_molecule": {"log10_prefactor_per_second_at_250_C": 9.0, "log10_rate_constant_per_second": {"r²SCAN+rVV10": [-0.2, 1.5, 2.7], "rev-vdW-DF2": [-2.3, -0.1, 1.3], "optB88-vdW": [-2.0, 0.1, 1.5], "spread": [2.1, 1.6, 1.4]}}, "log10_rate_per_site_per_second_if_it_were_the_only_reaction": {"r²SCAN+rVV10": [-4.9, -5.2, -5.3], "rev-vdW-DF2": [-8.8, -8.3, -8.0], "optB88-vdW": [-5.0, -5.3, -5.4], "spread": [3.9, 3.1, 2.7]}}]}}, "on_the_layer_with_one_molecule_missing": {"the_layer_alone": {"room_above_the_roomiest_site_Å": 4.0, "work_function_eV": 3.25, "dipole_e_Å": 1.47}, "binding": {"value": {"quantity": "adsorption energy of the whole precursor, which is negative where it binds", "eV": {"r²SCAN+rVV10": -1.08, "optB88-vdW": -1.17, "rev-vdW-DF2": -0.88}, "agreement": "The slab's 3 methods with dispersion agree on the sign, and span 0.29 eV, or 27% of r²SCAN+rVV10's value."}, "held_by": "hydrogen bonding of its N to an inhibitor's H", "shortest_distances_Å": {"its N to an inhibitor's H": 2.35}, "height_of_its_Hf_above_the_undisturbed_layer's_highest_heavy_atom_Å": 2.6, "bader_charge_of_the_bound_molecule_e": -0.05}, "reactions": [{"sort": "scission of one of its C–H bonds", "equation": "Hf(NMe₂)₄ → C₈H₂₃HfN₄* + H*, by C–H scission", "outcome": "DFT converged a saddle, which in the learned potential leads from the whole precursor to the products. On the way in between the inhibitors, the potential found no hump that lay above both its own top of the reaction and a level 1.1 eV under the gas.", "values": [{"quantity": "energy of the saddle, from the layer and the gas apart", "eV": {"r²SCAN+rVV10": -0.4, "optB88-vdW": -0.35, "rev-vdW-DF2": -0.16}, "agreement": "The slab's 3 methods with dispersion agree on the sign, and span 0.24 eV, or 60% of r²SCAN+rVV10's value."}, {"quantity": "barrier, from the bound precursor to the saddle", "eV": {"r²SCAN+rVV10": 0.67, "optB88-vdW": 0.82, "rev-vdW-DF2": 0.72}, "agreement": "The slab's 3 methods with dispersion span 0.15 eV, or 22% of r²SCAN+rVV10's value."}, {"quantity": "that top less the same reaction's on the clean face, each from its own reactants apart, in its own cell and at its own best site, which needn't be the same one", "eV": {"r²SCAN+rVV10": 3.21, "optB88-vdW": 2.57, "rev-vdW-DF2": 2.88}, "agreement": "The slab's 3 methods with dispersion agree on the sign, and span 0.64 eV, or 20% of r²SCAN+rVV10's value."}, {"quantity": "reaction energy with all the products on the surface, from the layer and the gas apart", "eV": {"r²SCAN+rVV10": -1.73, "optB88-vdW": -1.48, "rev-vdW-DF2": -1.37}, "agreement": "The slab's 3 methods with dispersion agree on the sign, and span 0.36 eV, or 21% of r²SCAN+rVV10's value."}], "states": [{"state": "the reaction's top", "energy_eV": -0.4, "lengths_Å": {"C154–H160": 1.54, "H160–W77": 1.85, "C154–W77": 2.6}, "height_of_its_Hf_above_the_undisturbed_layer's_highest_heavy_atom_Å": 2.3, "bonded_neighbours_Å": {"W77": "H160 1.85, C154 2.60, 10 W at 2.70 to 3.19", "C154": "H158 1.10, H159 1.10, N153 1.42, W77 2.60, Hf124 2.81", "H160": "W77 1.85, W78 2.15"}, "bader_charges_e": {"W77": 0.21, "C154": 0.17, "H160": -0.22}, "work_function_eV": 2.91, "dipole_e_Å": 1.76}, {"state": "the products on the surface", "energy_eV": -1.73, "lengths_Å": {"C154–H160": 2.82, "H160–W77": 1.89, "C154–W77": 2.3}, "height_of_its_Hf_above_the_undisturbed_layer's_highest_heavy_atom_Å": 2.5, "bonded_neighbours_Å": {"W77": "H160 1.89, C154 2.30, 10 W at 2.71 to 3.18", "C154": "H159 1.10, H158 1.20, N153 1.45, W77 2.30, W82 2.48", "H160": "W77 1.89, W73 1.98"}, "bader_charges_e": {"W77": 0.42, "C154": -0.02, "H160": -0.48}, "work_function_eV": 2.85, "dipole_e_Å": 1.8}]}, {"sort": "scission of its Hf–NMe₂ bond", "equation": "Hf(NMe₂)₄ → Hf(NMe₂)₃* + NMe₂*"}, {"sort": "an attack at the inhibitor's own N–H", "equation": "[C₆H₅N]H* + Hf(NMe₂)₄ → [C₆H₅N]Hf(NMe₂)₃* + HNMe₂"}], "rates": {"celsius": [150, 250, 350], "gas_pressure_Pa": 10, "log10_collisions_with_a_site_per_second": [4.1, 4.1, 4.0], "the_whole_molecule": {"vibrations": "estimated", "entropy_of_adsorption_J_per_mol_K_at_250_C_and_1_bar": -215, "desorption": {"log10_prefactor_per_second_at_250_C": 19.1, "arrhenius_activation_energy_eV_at_250_C": {"r²SCAN+rVV10": 0.96, "rev-vdW-DF2": 0.76, "optB88-vdW": 1.06}, "log10_rate_constant_per_second": {"r²SCAN+rVV10": [7.6, 9.8, 11.3], "rev-vdW-DF2": [10.0, 11.7, 12.9], "optB88-vdW": [6.4, 8.9, 10.5], "spread": [3.6, 2.8, 2.4]}}, "log10_share_of_sites_taken_if_it_did_not_react": {"r²SCAN+rVV10": [-3.5, -5.7, -7.2], "rev-vdW-DF2": [-5.8, -7.7, -8.9], "optB88-vdW": [-2.3, -4.8, -6.5], "spread": [3.5, 2.9, 2.4]}}, "reactions": [{"equation": "Hf(NMe₂)₄ → C₈H₂₃HfN₄* + H*, by C–H scission", "note": "By r²SCAN+rVV10 at 350 °C its H could return within a second, so its rate holds only if that H is carried off.", "vibrations": "estimated", "over_its_transition_state_from_the_bound_molecule": {"log10_prefactor_per_second_at_250_C": 11.1, "log10_rate_constant_per_second": {"r²SCAN+rVV10": [5.2, 6.3, 7.1], "rev-vdW-DF2": [4.7, 5.9, 6.8], "optB88-vdW": [3.5, 4.9, 5.9], "spread": [1.7, 1.4, 1.2]}}, "log10_rate_per_site_per_second_if_it_were_the_only_reaction": {"r²SCAN+rVV10": [1.8, 0.6, -0.1], "rev-vdW-DF2": [-1.1, -1.7, -2.1], "optB88-vdW": [1.2, 0.1, -0.5], "spread": [2.9, 2.3, 2.0]}}, {"equation": "Hf(NMe₂)₄ → Hf(NMe₂)₃* + NMe₂*"}, {"equation": "[C₆H₅N]H* + Hf(NMe₂)₄ → [C₆H₅N]Hf(NMe₂)₃* + HNMe₂, where the inhibitor's group is in square brackets", "vibrations": "estimated", "over_its_transition_state_from_the_bound_molecule": {"log10_prefactor_per_second_at_250_C": 11.6, "arrhenius_activation_energy_eV_at_250_C": {"r²SCAN+rVV10": 0.46, "rev-vdW-DF2": 0.42, "optB88-vdW": 0.49}, "log10_rate_constant_per_second": {"r²SCAN+rVV10": [6.1, 7.2, 7.9], "rev-vdW-DF2": [6.6, 7.6, 8.2], "optB88-vdW": [5.8, 6.9, 7.7], "spread": [0.8, 0.7, 0.5]}}, "log10_reverse_rate_constant_per_second": {"r²SCAN+rVV10": [8.6, 10.0, 11.0], "rev-vdW-DF2": [10.7, 11.7, 12.3], "optB88-vdW": [9.5, 10.7, 11.6], "spread": [2.1, 1.7, 1.3]}, "log10_chance_that_a_colliding_molecule_reacts_before_it_leaves": {"r²SCAN+rVV10": [-1.5, -2.7, -3.4], "rev-vdW-DF2": [-3.3, -4.2, -4.7], "optB88-vdW": [-0.7, -2.0, -2.8], "spread": [2.6, 2.2, 1.9]}, "log10_rate_per_site_per_second_if_it_were_the_only_reaction": {"r²SCAN+rVV10": [2.6, 1.4, 0.6], "rev-vdW-DF2": [0.8, -0.1, -0.6], "optB88-vdW": [3.4, 2.1, 1.2], "spread": [2.6, 2.2, 1.8]}}]}}, "run_times": ["annealing of the layer with the learned potential PET-MAD and D3(BJ), 2 runs (123 to 136 atoms): 211 to 296 s each on 16 vCPUs (AMD EPYC, Intel Xeon).", "search for the precursor's poses on the layer with the learned potential PET-MAD and D3(BJ), 2 runs (160 to 173 atoms): 865 to 1,231 s each on 16 vCPUs (AMD EPYC, Intel Xeon).", "search for the precursor's reaction in the layer with the learned potential PET-MAD and D3(BJ), 6 runs (160 to 173 atoms): 2,301 to 4,652 s each on 16 vCPUs (AMD EPYC, Intel Xeon).", "r²SCAN+rVV10 relaxation of a molecule in the DFT code, with the learned potential PET-MAD choosing the steps (37 atoms): 169 s on 16 vCPUs (AMD EPYC).", "r²SCAN+rVV10 single point of a molecule in the DFT code, with a search for lower electronic states (37 atoms): 47 s on 16 vCPUs (AMD EPYC).", "r²SCAN+rVV10 relaxation, with the learned potential PET-MAD choosing the steps, 21 runs (123 to 173 atoms): 40 to 1,372 s each on 16 vCPUs (AMD EPYC, Intel Xeon).", "anneals by molecular dynamics, and relaxations with a learned potential, and not DFT, 12 runs (160 to 173 atoms): 48 to 160 s each on one shared H100.", "r²SCAN+rVV10 single point, with a search for lower electronic states, 18 runs (123 to 173 atoms): 919 to 2,813 s each on 16 vCPUs (AMD EPYC, Intel Xeon).", "r²SCAN+rVV10 search for a saddle in the DFT code, with the learned potential PET-MAD choosing the steps, 10 runs (160 to 173 atoms): 280 to 1,336 s each on 16 vCPUs (AMD EPYC, Intel Xeon).", "r²SCAN+rVV10 relaxation of a molecule in the DFT code, with the learned potential PET-MAD choosing the steps (10 atoms): 28 s on 8 vCPUs (AMD EPYC).", "r²SCAN+rVV10 single point of a molecule in the DFT code, with a search for lower electronic states (10 atoms): 24 s on 8 vCPUs (AMD EPYC).", "rev-vdW-DF2 single point, with a search for lower electronic states, 18 runs (123 to 173 atoms): 456 to 1,412 s each on 16 vCPUs (AMD EPYC, Intel Xeon).", "optB88-vdW single point, with a search for lower electronic states, 18 runs (123 to 173 atoms): 414 to 1,396 s each on 16 vCPUs (AMD EPYC, Intel Xeon).", "rev-vdW-DF2 single point of a molecule in the DFT code, with a search for lower electronic states (37 atoms): 23 s on 16 vCPUs (AMD EPYC).", "optB88-vdW single point of a molecule in the DFT code, with a search for lower electronic states (37 atoms): 24 s on 16 vCPUs (AMD EPYC).", "rev-vdW-DF2 single point of a molecule in the DFT code, with a search for lower electronic states (10 atoms): 25 s on 8 vCPUs (Intel Xeon).", "optB88-vdW single point of a molecule in the DFT code, with a search for lower electronic states (10 atoms): 25 s on 8 vCPUs (Intel Xeon)."]}